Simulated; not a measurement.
{"material": "A free film of monoclinic (P2₁/c) HfO2 with (001) faces, 6 layers of cations thick, in a 2×1 cell, at its crystal's own lattice, bare, doped with 1 × (1 Ce for Hf) in the cell", "series": ["A free film of HfO2, 6 layers of cations thick, with 4 in each, at its crystal's own lattice, doped with 1 × (1 Ce for Hf) in the cell. What changes is the phase and its face.", "A free film of monoclinic (P2₁/c) HfO2 with (001) faces, 6 layers of cations thick, in a 2×1 cell, at its crystal's own lattice, bare, doped with 1 × (a dopant's neutral group) in the cell. What changes is the dopant.", "A free film of a compound in the phase monoclinic (P2₁/c) with (001) faces, 6 layers of cations thick, in a 2×1 cell, at its crystal's own lattice, bare, doped with 1 × (1 Ce for the host's cation) in the cell. What changes is the compound."], "method": "Plane-wave PAW DFT in VASP 6.6.1, with static nuclei and a 600 eV cutoff, on a neutral periodic film of Hf23CeO48 with 14 Å of vacuum and a dipole correction. It was cut from the crystal's r²SCAN+rVV10 structure (indexed on a cell of 5.087, 5.183 and 5.249 Å at 90.0°, 99.3° and 90.0°), with a face of 10.174 × 5.183 Å at 90.0°. Energies are on a 1×2 k-mesh that is shifted off Γ. Levels are on a 1×2 one with Γ, which can miss a band's edge, and so are HSE06's energies, as differences from r²SCAN+rVV10's. One-shot HSE06 is HSE06's energy and levels on r²SCAN+rVV10's orbitals, without self-consistency. There is no vibrational energy, substrate or electrode. The cell has 24 cation sites, 4 in each layer, so the dopants aren't dilute. At each depth the learned potential PET-MAD, with an electrostatic term of ours, searched their sites and surroundings, from the undoped film's r²SCAN+rVV10 structure. The dopants stay in the named layers of cations, or for an anion beside them, and anything that only balances their charge may lie about a layer further. The middle is only 2 layers under a face's, so it isn't the bulk. It is both central layers, which dopants may share, so the sign of the vacuum's step there can depend on which the search took. r²SCAN+rVV10 relaxed the lowest few, with every atom free and steps from PET-MAD, and the other functionals' values are single points on the lowest that keeps the phase, or failing that the lowest. For the solution energy the undoped film takes up 1 cation of fluorite CeO2 and gives off 1 cation of monoclinic HfO2. By our own mark, a doped film keeps its phase if the bonds of the half of its cations that lie furthest from the dopants are, as vectors, within 0.16 Å of the undoped film's on average.", "known_errors": ["r²SCAN+rVV10's segregation energies, against 4 estimated from annealed surfaces (Y in ZrO2 and Al2O3, Ca in MgO and Mg in Al2O3): 143% off on average (our mark is 50%), and 3 are too large in size; 4 of 4 have the right sign. This missed our marks. Their trends across dopants, and the solution energies, are unchecked.", "The crystals' ionisation energies in HSE06, one-shot or self-consistent, against 9 from photoemission on oxides and GaN: 7% off on average (our mark is 10%), and 3 are too large in size; the changes between them are 71% off (mark 50%), and 24 of 27 go the right way. This missed our marks.", "A search with twice the effort, from another seed, found a lower form, by over 0.05 eV a cell, in 3 of 35 of the dopants' depths that keep their phase. The largest gain was 1.05 eV a cell, or 70% of their mean solution energy.", "In PBEsol, Quantum ESPRESSO's energies for each area differ from VASP's by 1.1% on average, in 82 of our bare films.", "On average over the 348 of our bare HfO2 films that had both, one-shot HSE06 differs from self-consistent HSE06 by 0.3% in the energy for each area, +0.05 eV (+0.6%) in the ionisation energy and +0.13 eV (+2.5%) in the gap.", "Another code, our DFT code, with its own PAW files, puts the polar, antipolar and tetragonal crystals' r²SCAN+rVV10 energies over the monoclinic's within 2.1 meV per cation of VASP's, and within 3.5%.", "A dopant's own empty level may be further off. One-shot gaps are wider than self-consistent ones by 10% in TiO2, 32% in CeO2, and within 5% of them in our other compounds that had both.", "A doped film often has several nearly tied forms, and which is lowest can change the vacuum's step by 1 eV, or as much as its whole size."], "thickness_at_the_crystal's_density_nm": 1.55, "segregation_energy_eV_per_Ce": {"about": "The film's energy with the dopants there, over that with them in its middle.", "in the top layer": {"r²SCAN+rVV10": -1.396, "r²SCAN": -1.36, "PBEsol": -1.245, "LDA": -1.317, "one-shot HSE06": -1.204, "methods_agree_on_the_sign": "yes"}, "in the second layer": {"r²SCAN+rVV10": -0.536, "r²SCAN": -0.508, "PBEsol": -0.574, "LDA": -0.632, "one-shot HSE06": -0.481, "methods_agree_on_the_sign": "yes"}}, "about_the_edges": "Against the vacuum beside each face. The film's own edges are its last filled and first empty levels, wherever in the film they lie.", "the_undoped_film's_own_edges_eV": {"r²SCAN+rVV10": {"top": {"ionisation_energy": 7.4, "electron_affinity": 3.22}, "bottom": {"ionisation_energy": 7.4, "electron_affinity": 3.22}, "gap": 4.18}, "one-shot HSE06": {"top": {"ionisation_energy": 8.17, "electron_affinity": 2.78}, "bottom": {"ionisation_energy": 8.17, "electron_affinity": 2.78}, "gap": 5.39}}, "about_the_sites": "Coordinations are Hoppe's effective ones, with their weighted bond lengths, and charges are Bader's.", "with_the_dopants": {"in the top layer": {"search": "PET-MAD relaxed 205 starts, of which 0 left the phase, and r²SCAN+rVV10 relaxed 3. Of PET-MAD's starts, 10 came from the forms that like dopants or hosts take. The others ended +0.01 and +0.35 eV from this one.", "r²SCAN+rVV10_change_in_the_bonds_far_from_them_A": 0.01, "that_change_in_each_layer_from_the_top_A": [0.17, 0.05, 0.02, 0.01, 0.01, 0.01], "solution_energy_eV_per_Ce": {"r²SCAN+rVV10": -0.51, "r²SCAN": -0.486, "PBEsol": -0.406, "LDA": -0.463, "one-shot HSE06": -0.471, "methods_agree_on_the_sign": "yes"}, "change_from_the_undoped_film_in_the_top's_vacuum_over_the_bottom's_eV": {"PBEsol": -0.68, "LDA": -0.68}, "the_film's_own_edges_eV": {"r²SCAN+rVV10": {"top": {"ionisation_energy": 6.68, "electron_affinity": 5.09}, "bottom": {"ionisation_energy": 7.4, "electron_affinity": 5.81}, "gap": 1.59}, "one-shot HSE06": {"top": {"ionisation_energy": 7.45, "electron_affinity": 3.27}, "bottom": {"ionisation_energy": 8.17, "electron_affinity": 3.99}, "gap": 4.17}}, "r²SCAN+rVV10_sites": [{"what": "Ce", "depth_under_the_top_layer_A": -0.42, "coordination": 4.3, "bond_A": 2.18, "bader_charge_e": 2.36}]}, "in the second layer": {"search": "PET-MAD relaxed 186 starts, of which 0 left the phase, and r²SCAN+rVV10 relaxed 3. Of PET-MAD's starts, 12 came from the forms that like dopants or hosts take. The others ended +0.39 and +0.45 eV from this one.", "r²SCAN+rVV10_change_in_the_bonds_far_from_them_A": 0.1, "that_change_in_each_layer_from_the_top_A": [0.62, 0.33, 0.15, 0.08, 0.05, 0.03], "solution_energy_eV_per_Ce": {"r²SCAN+rVV10": 0.35, "r²SCAN": 0.367, "PBEsol": 0.266, "LDA": 0.221, "one-shot HSE06": 0.252, "methods_agree_on_the_sign": "yes"}, "change_from_the_undoped_film_in_the_top's_vacuum_over_the_bottom's_eV": {"r²SCAN": 0.75, "PBEsol": 0.66, "LDA": 0.65}, "the_film's_own_edges_eV": {"r²SCAN+rVV10": {"top": {"ionisation_energy": 8.16, "electron_affinity": 6.45}, "bottom": {"ionisation_energy": 7.41, "electron_affinity": 5.7}, "gap": 1.71}, "one-shot HSE06": {"top": {"ionisation_energy": 8.93, "electron_affinity": 4.59}, "bottom": {"ionisation_energy": 8.18, "electron_affinity": 3.84}, "gap": 4.34}}, "r²SCAN+rVV10_sites": [{"what": "Ce", "depth_under_the_top_layer_A": 2.45, "coordination": 6.5, "bond_A": 2.286, "bader_charge_e": 2.38}]}, "in the middle": {"search": "PET-MAD relaxed 186 starts, of which 0 left the phase, and r²SCAN+rVV10 relaxed 1. Of PET-MAD's starts, 12 came from the forms that like dopants or hosts take.", "r²SCAN+rVV10_change_in_the_bonds_far_from_them_A": 0.02, "that_change_in_each_layer_from_the_top_A": [0.01, 0.02, 0.05, 0.11, 0.07, 0.04], "solution_energy_eV_per_Ce": {"r²SCAN+rVV10": 0.886, "r²SCAN": 0.874, "PBEsol": 0.839, "LDA": 0.853, "one-shot HSE06": 0.733, "methods_agree_on_the_sign": "yes"}, "change_from_the_undoped_film_in_the_top's_vacuum_over_the_bottom's_eV": {"r²SCAN+rVV10": 0.0, "r²SCAN": -0.01, "PBEsol": -0.01, "LDA": -0.01}, "the_film's_own_edges_eV": {"r²SCAN+rVV10": {"top": {"ionisation_energy": 7.41, "electron_affinity": 5.45}, "bottom": {"ionisation_energy": 7.41, "electron_affinity": 5.45}, "gap": 1.96}, "one-shot HSE06": {"top": {"ionisation_energy": 8.17, "electron_affinity": 3.51}, "bottom": {"ionisation_energy": 8.18, "electron_affinity": 3.52}, "gap": 4.66}}, "r²SCAN+rVV10_sites": [{"what": "Ce", "depth_under_the_top_layer_A": 7.76, "coordination": 6.5, "bond_A": 2.243, "bader_charge_e": 2.4}]}}, "r²SCAN+rVV10_structure_with_the_dopants_in_the_top_layer": {"cell_A": [[10.174, 0.0, 0.0], [0.0, 5.183, 0.0], [0.0, 0.0, 29.3]], "fractional_positions": {"O": "0.1875 0.6501 0.7604; 0.6882 0.7187 0.7582; 0.4780 0.2073 0.7488; 0.9687 0.1740 0.7447; 0.4252 0.7001 0.7028; 0.9225 0.6891 0.7010; 0.7333 0.2563 0.6867; 0.2300 0.2523 0.6844; 0.1850 0.7554 0.6713; 0.6927 0.7687 0.6700; 0.5042 0.3280 0.6527; 0.9994 0.3146 0.6508; 0.4547 0.8243 0.6142; 0.9564 0.8202 0.6133; 0.2741 0.2568 0.5936; 0.7722 0.2535 0.5932; 0.2272 0.7424 0.5833; 0.7271 0.7412 0.5825; 0.5447 0.1751 0.5616; 0.0466 0.1720 0.5614; 0.4961 0.6744 0.5251; 0.9961 0.6724 0.5251; 0.3153 0.2429 0.5036; 0.8152 0.2428 0.5034; 0.2681 0.7560 0.4939; 0.7685 0.7556 0.4936; 0.0874 0.3254 0.4725; 0.5869 0.3251 0.4724; 0.0384 0.8245 0.4356; 0.5384 0.8241 0.4356; 0.3557 0.2591 0.4147; 0.8558 0.2591 0.4146; 0.3103 0.7463 0.4034; 0.8104 0.7465 0.4032; 0.1267 0.1798 0.3841; 0.6268 0.1796 0.3840; 0.5809 0.6773 0.3448; 0.0810 0.6774 0.3448; 0.3896 0.2330 0.3272; 0.8896 0.2329 0.3271; 0.3539 0.7470 0.3100; 0.8540 0.7469 0.3099; 0.1566 0.2979 0.2963; 0.6567 0.2983 0.2962; 0.6241 0.8044 0.2514; 0.1244 0.8041 0.2514; 0.3979 0.2919 0.2397; 0.8980 0.2917 0.2396", "Ce": "0.3054 0.9631 0.7380", "Hf": "0.8082 0.9558 0.7255; 0.5823 0.4816 0.7169; 0.0733 0.4562 0.7150; 0.3361 0.5442 0.6407; 0.8381 0.5425 0.6381; 0.1215 0.0394 0.6262; 0.6162 0.0468 0.6257; 0.3789 0.9566 0.5505; 0.8800 0.9564 0.5503; 0.1622 0.4568 0.5364; 0.6619 0.4578 0.5359; 0.4214 0.5421 0.4612; 0.9219 0.5416 0.4611; 0.2043 0.0435 0.4471; 0.7043 0.0433 0.4469; 0.4654 0.9556 0.3712; 0.9655 0.9558 0.3711; 0.2450 0.4567 0.3581; 0.7450 0.4568 0.3580; 0.5090 0.5336 0.2790; 0.0091 0.5335 0.2790; 0.2777 0.0456 0.2707; 0.7777 0.0457 0.2706"}}, "run_times": ["a crystal's r²SCAN+rVV10 relaxation in VASP, with steps from PET-MAD, 2 runs (12 atoms): 352 to 473 s each on 16 vCPUs (AMD EPYC).", "a search of the faces with the learned potential PET-MAD, 4 runs (36 to 72 atoms): 132 to 349 s each on 16 vCPUs (AMD EPYC, Intel Xeon).", "a film's r²SCAN+rVV10 relaxation in VASP, with steps from PET-MAD, 11 runs (36 to 72 atoms): 607 to 1,708 s each on 16 vCPUs (AMD EPYC, Intel Xeon).", "a search of the dopants' sites with the learned potential PET-MAD, 6 runs (72 atoms): 96 to 221 s each on 32 vCPUs (AMD EPYC, Intel Xeon).", "a search of the dopants' sites with the learned potential PET-MAD, 9 runs (72 atoms): 40 to 84 s each on 8 vCPUs (AMD EPYC, Intel Xeon).", "a film's single points in VASP, in r²SCAN+rVV10, r²SCAN, PBEsol and the LDA, with Bader's charges by critic2, 4 runs (72 atoms): 1,451 to 2,753 s each on 16 vCPUs (AMD EPYC, Intel Xeon).", "a film's one-shot HSE06 single point in VASP, after one in r²SCAN+rVV10, 4 runs (72 atoms): 907 to 1,513 s each on 16 vCPUs (AMD EPYC, Intel Xeon).", "a crystal's single points in VASP, in r²SCAN+rVV10, r²SCAN, PBEsol and the LDA, with Bader's charges by critic2 (24 atoms): 471 s on 8 vCPUs (AMD EPYC).", "a crystal's one-shot HSE06 single point in VASP, after one in r²SCAN+rVV10 (24 atoms): 163 s on 16 vCPUs (AMD EPYC).", "a crystal's single points in VASP, in r²SCAN+rVV10, r²SCAN, PBEsol and the LDA, with Bader's charges by critic2, 2 runs (12 atoms): 176 to 230 s each on 16 vCPUs (AMD EPYC).", "a crystal's one-shot HSE06 single point in VASP, after one in r²SCAN+rVV10, 2 runs (12 atoms): 135 to 158 s each on 8 vCPUs (AMD EPYC)."]}